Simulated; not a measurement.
{"material": "amorphous Ta₄₀Al₃₁Hf₂₉ oxide", "nominal_atomic_percent": {"Al": 10.18, "Hf": 9.52, "O": 67.16, "Ta": 13.14}, "how_its_cells_were_made": "The learned potential PET-MAD-S 1.6 cooled 6 melts of about 103 atoms (starting temperature 4200 to 4500 K) at 93 to 99 K/ps, with its pressure corrected to DFT's, to 45% of their starting temperature, and then to 300 K in a few ps. VASP, in r²SCAN+rVV10 without spin, then relaxed each glass's atoms and volume at 0 K. Springs kept the hot anions from pairing. So fast a quench leaves more disorder than a real glass has, and the composition may really crystallise or unmix.", "cell": "Number 6 of 6. One cell's values scatter about the glass's.", "atoms_in_the_cell": {"Al": 11, "Hf": 10, "O": 69, "Ta": 13}, "structure": {"method": "A learned potential's quench, last relaxed in r²SCAN+rVV10 by our DFT code.", "cubic_cell_side_angstrom": 11.016, "positions_angstrom": {"Al": [[5.92, 0.05, 0.81], [7.03, 5.24, 5.92], [8.73, 0.46, 10.87], [9.09, 1.93, 8.05], [9.01, 7.34, 7.14], [4.0, 5.81, 5.15], [1.62, 9.34, 6.84], [9.08, 9.85, 8.17], [2.08, 3.04, 4.52], [7.64, 5.87, 9.9], [3.55, 0.61, 6.0]], "Hf": [[0.33, 0.95, 6.5], [4.76, 5.35, 8.44], [4.3, 8.4, 7.32], [10.29, 5.11, 8.69], [6.0, 4.41, 2.95], [0.86, 5.68, 5.66], [2.87, 2.38, 1.14], [0.8, 8.58, 9.42], [6.59, 8.94, 9.61], [0.8, 0.89, 9.88]], "O": [[1.26, 7.8, 5.93], [1.91, 10.65, 2.93], [2.49, 2.12, 10.08], [5.66, 5.35, 4.78], [2.16, 1.65, 5.69], [7.18, 1.32, 0.24], [5.85, 2.74, 4.09], [5.42, 8.34, 5.63], [4.33, 5.32, 2.53], [9.83, 2.3, 6.29], [0.58, 10.15, 5.6], [1.08, 4.73, 7.54], [5.27, 7.44, 8.87], [9.32, 8.62, 5.61], [2.99, 5.11, 9.78], [7.38, 1.39, 8.15], [1.11, 10.62, 8.11], [2.41, 8.38, 8.26], [10.29, 8.56, 8.14], [7.68, 6.86, 5.96], [6.33, 4.86, 7.44], [9.64, 3.91, 2.79], [0.67, 10.05, 10.68], [8.96, 5.08, 10.77], [9.83, 1.36, 9.81], [3.69, 3.75, 7.75], [3.2, 9.95, 6.37], [0.61, 4.15, 10.04], [7.42, 5.93, 2.6], [7.05, 10.68, 5.48], [9.1, 7.31, 1.57], [5.54, 9.91, 7.95], [9.64, 0.27, 7.46], [8.3, 1.65, 3.92], [5.22, 2.25, 9.73], [9.14, 3.61, 8.44], [4.11, 0.57, 1.16], [3.28, 7.06, 4.13], [2.25, 4.19, 1.25], [4.59, 1.32, 7.16], [1.05, 1.32, 1.01], [5.47, 10.62, 10.16], [5.5, 7.33, 1.53], [10.25, 6.08, 6.78], [8.21, 4.19, 5.11], [7.78, 8.78, 7.6], [3.95, 6.4, 6.84], [2.48, 7.04, 0.98], [7.33, 8.62, 3.54], [4.12, 9.12, 2.64], [0.87, 2.11, 8.13], [7.42, 3.83, 1.42], [7.27, 7.36, 10.7], [9.54, 0.29, 1.38], [0.41, 3.79, 4.77], [10.92, 6.68, 4.14], [4.95, 3.14, 1.28], [2.72, 4.61, 5.08], [11.01, 5.63, 1.4], [10.67, 9.48, 3.05], [10.86, 1.37, 3.87], [6.22, 4.81, 10.08], [8.62, 6.38, 8.58], [4.52, 0.42, 4.56], [6.92, 9.56, 0.83], [0.45, 6.7, 9.9], [2.81, 2.19, 3.13], [8.35, 10.12, 9.75], [6.11, 0.26, 2.59]], "Ta": [[9.54, 3.05, 4.49], [0.07, 0.27, 2.4], [3.81, 7.14, 2.33], [3.72, 10.87, 2.9], [6.58, 1.02, 4.18], [5.68, 0.82, 8.53], [6.3, 3.12, 0.04], [10.89, 8.49, 4.62], [7.18, 8.74, 5.41], [2.14, 3.61, 8.73], [7.32, 7.89, 1.74], [1.43, 5.53, 0.24], [9.11, 5.32, 1.63]]}}, "density": {"method": "The volume that VASP's r²SCAN+rVV10 gave after the learned potential's quench.", "known_error": "It was 4% from the measured density (root mean square) in 45 oxide glasses and dense films.", "g_per_cm3": 6.88}, "thermal_conductivity": {"method": "Calculated by the harmonic theory of Allen and Feldman, in r²SCAN+rVV10 without spin, by our plane-wave PAW DFT code. That relaxed the cell's atoms again at its volume, to 0.003 eV/Å, and found its force constants by perturbation theory, at 500 eV and Γ. They were interpolated to 4×4×4 wavevectors, with the long-ranged forces of the Born charges. A mode's diffusivity sums its couplings to the others by the heat flux, and we gave that sum's delta function a Gaussian's standard deviation of 1.2 meV, which is four spacings of the lower half of the modes. The modes have Bose–Einstein statistics, and the structure is frozen at every temperature. Anharmonicity, the long free paths of sound waves, any electrons' heat and a film's interfaces are left out.", "known_error": "It usually reads low, and it failed its check on films. For about 55 bulk oxide glasses at room temperature, it gave a median 0.8 of the measured value, and 0.65 to 1.1 for eight in ten. About a quarter of those were measured as diffusivities, which we multiplied by our own heat capacities. For 19 oxide and nitride films the median was 0.8 too, but that range was 0.5 to 1.6, and it predicted the changes between one laboratory's films no better than assuming none. In–Zn and In–Ga–Zn oxides read 0.45 to 0.75, and no oxide of Hf or Zr could be checked. Other temperatures are nearly unchecked, and the cold values can be much lower still, as Si₃N₄'s was at 100 K.", "at_300_k_w_per_m_k": 0.717, "along_x_y_and_z_at_300_k_w_per_m_k": [0.68, 0.789, 0.682], "by_temperature_w_per_m_k": {"100 K": 0.352, "150 K": 0.488, "200 K": 0.588, "250 K": 0.662, "300 K": 0.717, "400 K": 0.789, "500 K": 0.831, "600 K": 0.857}}, "dielectric_response": {"method": "Perturbation theory in r²SCAN+rVV10 by our DFT code, on a shifted 2×2×2 mesh, with the ions' part from the harmonic modes at Γ. One soft mode can dominate that part in a cell.", "known_error": "These weren't themselves checked against measurements. In 356 oxide cells both constants were a median 2% above those of a method in VASP, whose static constant erred by about 25% against measured oxides. That one was 1.6 to 1.8 times too high for five of nine films with much La or Zr, and only 0.4 to 0.6 of the four highest measured constants, those of Nb₂O₅, SrTa₂O₆, LaLuO₃ and a bismuth borate.", "electronic_dielectric_constant": 3.79, "static_dielectric_constant": 14.1, "mean_born_charges_e": {"Al": 3.07, "Hf": 4.86, "O": -2.28, "Ta": 5.79}}, "run_times": ["r²SCAN+rVV10 relaxation, perturbation theory with a field and Allen–Feldman sums in our DFT code (103 atoms): 666 s on 16 vCPUs (AMD EPYC)."]}